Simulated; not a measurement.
{"material": "amorphous Zr₉₀Ta₁₀ oxide", "nominal_atomic_percent": {"O": 67.21, "Ta": 3.28, "Zr": 29.51}, "how_its_cells_were_made": "The learned potential PET-MAD-S 1.6 cooled 6 melts of about 100 atoms (starting temperature 3600 to 4100 K) at 79 to 750 K/ps, with its pressure corrected to DFT's, to 45% of their starting temperature, and then to 300 K in a few ps. VASP, in r²SCAN+rVV10 without spin, then relaxed each glass's atoms and volume at 0 K. Springs kept the hot anions from pairing. So fast a quench leaves more disorder than a real glass has, and the composition may really crystallise or unmix.", "cell": "Number 1 of 6. One cell's values scatter about the glass's.", "atoms_in_the_cell": {"O": 68, "Ta": 4, "Zr": 29}, "structure": {"method": "A learned potential's quench, last relaxed in r²SCAN+rVV10 by our DFT code.", "cubic_cell_side_angstrom": 10.807, "positions_angstrom": {"O": [[7.44, 1.07, 5.44], [5.26, 3.05, 6.08], [0.14, 5.36, 3.22], [2.93, 8.47, 7.0], [9.81, 6.27, 1.11], [0.5, 5.46, 8.23], [8.08, 9.43, 5.02], [2.26, 0.55, 7.72], [5.36, 8.56, 7.88], [7.42, 5.09, 7.79], [2.96, 9.47, 4.73], [5.57, 8.42, 4.69], [7.24, 5.13, 0.22], [9.85, 0.22, 0.61], [5.16, 6.3, 6.21], [10.06, 4.92, 5.94], [7.91, 7.51, 7.01], [5.05, 0.15, 9.28], [1.49, 6.37, 1.29], [4.42, 1.22, 1.27], [3.6, 2.32, 9.58], [1.82, 7.42, 3.7], [9.07, 2.62, 7.92], [0.61, 1.71, 9.73], [0.56, 2.41, 1.84], [5.0, 5.72, 8.9], [5.0, 3.79, 0.24], [3.05, 2.02, 4.79], [10.43, 10.18, 8.6], [9.99, 0.19, 6.29], [6.44, 2.73, 8.66], [10.45, 1.98, 4.31], [4.68, 0.34, 6.61], [10.5, 7.79, 7.18], [7.55, 10.23, 7.92], [5.5, 3.67, 3.12], [1.68, 4.08, 4.51], [9.14, 6.98, 4.07], [0.3, 7.7, 9.91], [9.86, 3.77, 10.64], [8.36, 9.06, 10.46], [2.07, 0.05, 0.28], [6.9, 5.78, 3.73], [3.43, 8.95, 2.17], [2.54, 6.35, 9.62], [2.38, 8.95, 9.46], [2.16, 6.31, 6.3], [6.65, 0.01, 0.35], [1.0, 8.81, 1.49], [8.5, 0.81, 2.6], [4.79, 8.76, 0.05], [6.75, 9.56, 2.52], [3.05, 3.98, 7.59], [8.69, 3.69, 2.6], [3.99, 6.09, 1.3], [2.14, 0.67, 2.99], [6.88, 7.4, 9.5], [7.61, 2.42, 0.14], [9.16, 5.86, 9.46], [2.79, 3.3, 2.37], [7.6, 3.99, 5.37], [5.15, 0.32, 3.68], [3.94, 5.75, 4.04], [8.94, 8.53, 2.08], [6.69, 7.11, 1.68], [1.83, 4.08, 10.59], [0.01, 9.7, 3.81], [1.17, 2.51, 6.66]], "Ta": [[8.28, 10.16, 1.28], [1.87, 9.61, 3.25], [1.32, 2.38, 3.64], [6.14, 6.7, 7.85]], "Zr": [[7.31, 7.84, 3.6], [9.12, 9.34, 7.12], [9.29, 0.25, 4.42], [9.32, 6.09, 7.43], [7.27, 2.6, 6.75], [3.32, 2.08, 6.82], [2.09, 2.01, 0.23], [5.61, 4.73, 4.97], [2.97, 7.73, 0.4], [0.51, 9.8, 10.43], [8.1, 3.91, 9.58], [5.01, 10.05, 1.64], [5.99, 10.34, 5.33], [5.61, 1.88, 10.32], [8.17, 7.01, 0.26], [3.47, 7.52, 5.21], [2.31, 5.35, 2.87], [0.02, 1.35, 7.9], [4.33, 2.08, 3.15], [1.54, 7.44, 8.12], [9.36, 2.42, 1.29], [3.59, 4.45, 9.57], [10.69, 7.31, 2.64], [1.25, 4.55, 6.51], [3.64, 9.98, 8.14], [5.78, 5.21, 1.62], [0.34, 5.56, 10.44], [9.02, 4.92, 4.09], [6.5, 9.44, 9.44]]}}, "density": {"method": "The volume that VASP's r²SCAN+rVV10 gave after the learned potential's quench.", "known_error": "It was 4% from the measured density (root mean square) in 45 oxide glasses and dense films.", "g_per_cm3": 5.86}, "thermal_conductivity": {"method": "Calculated by the harmonic theory of Allen and Feldman, in r²SCAN+rVV10 without spin, by our plane-wave PAW DFT code. That relaxed the cell's atoms again at its volume, to 0.003 eV/Å, and found its force constants by perturbation theory, at 500 eV and Γ. They were interpolated to 4×4×4 wavevectors, with the long-ranged forces of the Born charges. A mode's diffusivity sums its couplings to the others by the heat flux, and we gave that sum's delta function a Gaussian's standard deviation of 1.1 meV, which is four spacings of the lower half of the modes. The modes have Bose–Einstein statistics, and the structure is frozen at every temperature. Anharmonicity, the long free paths of sound waves, any electrons' heat and a film's interfaces are left out.", "known_error": "It usually reads low, and it failed its check on films. For about 55 bulk oxide glasses at room temperature, it gave a median 0.8 of the measured value, and 0.65 to 1.1 for eight in ten. About a quarter of those were measured as diffusivities, which we multiplied by our own heat capacities. For 19 oxide and nitride films the median was 0.8 too, but that range was 0.5 to 1.6, and it predicted the changes between one laboratory's films no better than assuming none. In–Zn and In–Ga–Zn oxides read 0.45 to 0.75, and no oxide of Hf or Zr could be checked. Other temperatures are nearly unchecked, and the cold values can be much lower still, as Si₃N₄'s was at 100 K.", "at_300_k_w_per_m_k": 1.0, "along_x_y_and_z_at_300_k_w_per_m_k": [0.995, 1.06, 0.947], "by_temperature_w_per_m_k": {"100 K": 0.475, "150 K": 0.679, "200 K": 0.826, "250 K": 0.929, "300 K": 1.0, "400 K": 1.09, "500 K": 1.14, "600 K": 1.17}}, "dielectric_response": {"method": "Perturbation theory in r²SCAN+rVV10 by our DFT code, on a shifted 2×2×2 mesh, with the ions' part from the harmonic modes at Γ. One soft mode can dominate that part in a cell.", "known_error": "These weren't themselves checked against measurements. In 356 oxide cells both constants were a median 2% above those of a method in VASP, whose static constant erred by about 25% against measured oxides. That one was 1.6 to 1.8 times too high for five of nine films with much La or Zr, and only 0.4 to 0.6 of the four highest measured constants, those of Nb₂O₅, SrTa₂O₆, LaLuO₃ and a bismuth borate.", "electronic_dielectric_constant": 4.74, "static_dielectric_constant": 25.0, "mean_born_charges_e": {"O": -2.62, "Ta": 6.15, "Zr": 5.29}}, "notes_on_the_results": {"remarks": ["2 of the 6 melts showed Bragg peaks at first, and ended amorphous only when cooled again, faster."]}, "run_times": ["r²SCAN+rVV10 relaxation, perturbation theory with a field and Allen–Feldman sums in our DFT code (101 atoms): 550 s on 16 vCPUs (AMD EPYC)."]}